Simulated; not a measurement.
{"formula": "Ni6PdPt2", "space_group": "P4_2/mnm", "property": "band gap", "method": {"name": "HSE06, without phonons or spin–orbit coupling", "program": "dft", "known_error": "In our tests HSE06 closed several narrow gaps, of up to 0.3 eV, and an optical one of 0.75 eV. A zero can also be false where the real crystal has a lower symmetry."}, "notes": ["The remaining notes are on the crystal's structure and ground state.", "r²SCAN can give a metal moments that are too large, or that the real one lacks, and can choose the wrong order."], "values": {"band_gap_eV": 0.0}, "structure": {"cell": {"a": 7.702, "c": 3.721}, "sites": [["Ni", "4f", 0.3348, 0.3348, 0], ["Ni", "8i", 0.0079, 0.342, 0], ["Pd", "2a", 0, 0, 0], ["Pt", "4g", 0.3216, 0.6784, 0]], "relaxed_in": "r²SCAN", "starting_structure": "a calculated one from the Alexandria database"}, "ground_state": {"method": "r²SCAN", "program": "dft", "energy_above_hull_meV_per_atom": 20, "band_gap_eV": 0.0, "band_gap_with_spin_orbit_eV": 0.0, "magnetic_order": "ferromagnetic"}, "notes_on_the_results": {"notes": ["Neither spin has a gap at the Fermi level in HSE06."]}, "run_times": {"this_property": ["HSE06 single point with band energies (18 atoms, 64 k-points, bands at 8 k-points, spin-polarised): 2.5 min on 16 vCPUs (Intel Xeon).", "HSE06 single point (18 atoms, 64 k-points, spin-polarised): 2.4 min on 16 vCPUs (Intel Xeon).", "Together these used 79 vCPU-minutes."]}}